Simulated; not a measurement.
{"material": "Imm2 Cu₂GeTe₃(121) on I4/mcm TiSb₂(112)", "family": "joints between two conductors", "design": {"substrate": "TiSb2", "film": "Cu2GeTe3", "fit": 1}, "method": "One abrupt interface between two stoichiometric slabs in vacuum, at 0 K, with the film strained to the substrate. Indices are on the axes of each space group's standard setting. Each crystal was relaxed beforehand in r²SCAN+rVV10 in VASP. The learned potential PET-MAD ranked its faces and endings, and with D3 chose the arrangement, and but for magnetic metals and some other magnets set the film's thinning and inner displacements and each slab's far face, which DFT holds as they are. r²SCAN+rVV10 in our DFT code (PAW, 480 eV, dipole correction) relaxed up to 6 Å on each side of the interface, and the same atoms of each slab alone, for up to three pairs of endings. The values are those of the pair with the highest work of separation less the cost of its two cuts, which is the potential's less what the bare slabs gain in DFT.", "check_against_measurements": {"summary": "The works were compared with published values for 30 pairs. The 6 pairs of solid elements, whose values rest on estimated surface energies, were 0.27 J/m² off (root mean square), but the 24 of a metal on a carbide, nitride or boride, mostly measured as liquid drops and then raised by 28% (the median by which the solid metals' calculated surface energies exceed their liquids' measured surface tensions), were 1.3 J/m² too high on average, and their differences hardly beat predicting none (1.15 against 1.26 J/m²). The work functions of 41 faces, nearly all of elements, were 0.31 eV off, and 0.11 eV too low on average. Works between other compounds, and the distance, are unchecked. About a fifth of the library was added after this comparison: most of its magnets, ordered alloys and semimetals, every crystal of over 24 atoms, and those with Pr, Nd or a noble gas.", "properties": {"work of separation": {"bar": "missed, with an error in a change of 1.18 J/m², against a bar of 0.45 and 1.44 for predicting no change", "least_change_taken_as_resolved": "1.45 J/m²"}, "contact potential": {"bar": "missed, with an error in a change of 0.41 eV, against a bar of 0.30 and 0.82 for predicting no change", "least_change_taken_as_resolved": "0.45 eV"}}}, "warnings": ["Nothing tests how far the two crystals would react in time, or whether this interface could be grown. Other faces, endings or oxygen contents can give very different values."], "caution": "Some of these results are doubtful; see the notes after them.", "substrate": {"formula": "TiSb2", "space_group": "I4/mcm", "lattice_lengths_A": [6.677, 6.677, 5.785], "face": "(112)", "cells_in_the_ending": 1, "outer_planes_before_relaxing": "TiSb, Sb at 0.7 Å, Sb at 1.7 Å, Ti₂Sb₂ at 2.5 Å (the cut goes through a plane of Ti₂Sb₂, and leaves it partly filled, with TiSb)", "on_the_relaxed_bare_face": "each element's outermost atom lies at a depth of 0.0 Å for Sb and 0.3 Å for Ti", "bare_work_function_eV": 4.29}, "film": {"formula": "Cu2GeTe3", "space_group": "Imm2", "lattice_lengths_A": [4.28, 12.592, 5.886], "face": "(121)", "cells_in_the_ending": 1, "outer_planes_before_relaxing": "Te, Ge at 0.3 Å, CuTe at 1.1 Å, CuTe at 2.2 Å", "on_the_relaxed_bare_face": "each element's outermost atom lies at a depth of 0.0 Å for Te, 0.3 Å for Ge and 2.0 Å for Cu", "note": "The lattice lengths are the unstrained crystal's, and the bare levels the strained film's.", "bare_work_function_eV": 4.96}, "fit": "2 cells of Cu₂GeTe₃(121) on 2 of TiSb₂(112), with [3-1-1] along [1-10], in 104.6 Å² and 108 atoms; the film is strained by +0.2% and −0.2% in the plane and +0.0% along its normal", "values": {"work_of_separation_J_per_m2": 0.95, "shortest_distance_across_A": 2.57, "contact_potential_eV": 0.67}, "standard_errors": {"work_of_separation_J_per_m2": 0.06, "contact_potential_eV": 0.11, "shortest_distance_across_A": 0.03}, "definitions": {"work_of_separation_J_per_m2": "The energy to part the interface into two relaxed slabs, with the film still strained.", "shortest_distance_across_A": "The shortest distance between an atom of the substrate and one of the film.", "contact_potential_eV": "The film's work function less the substrate's, on the bare faces that join.", "standard_errors": "Rough allowances for tied endings, a field in a slab, charge in r²SCAN's bands or a semimetal's gap on the k-mesh. They aren't statistical, and leave out the method's own error."}, "search": ["the learned potential PET-MAD, with D3's dispersion, relaxed 64 placings of 3 pairs of endings, and has a work of separation of 1.03 J/m² for this one", "TiSb₂ ends, before relaxing and in one cell of its face, in TiSb, Sb at 0.7 Å, Sb at 1.7 Å, Ti₂Sb₂ at 2.5 Å (the cut goes through a plane of Ti₂Sb₂, and leaves it partly filled, with TiSb)", "Cu₂GeTe₃ ends, before relaxing and in one cell of its face, in Te, Ge at 0.3 Å, CuTe at 1.1 Å, CuTe at 2.2 Å"], "other_endings": ["in the same DFT with TiSb₂ ending in Sb, Ti₂Sb₂ at 0.7 Å, Sb at 1.5 Å, Sb at 2.5 Å, which ranks 0.12 J/m² behind: contact potential +0.46 eV and work of separation 0.83 J/m², with a bare work function of 4.50 eV for TiSb₂ and Cu–Sb nearest across (its joined cell's furthest atom, of Ge, moved 0.60 Å; less sure, for a rearranged bare slab)", "in the same DFT with TiSb₂ ending in Sb, Sb at 1.0 Å, Ti₂Sb₂ at 1.7 Å, Sb at 2.5 Å, which ranks 0.29 J/m² behind: contact potential +0.28 eV and work of separation 0.72 J/m², with a bare work function of 4.68 eV for TiSb₂ and Cu–Sb nearest across (its joined cell's furthest atom, of Te, moved 1.64 Å; less sure, for a rearranged joined cell and a rearranged bare slab)", "another pair of endings ties with the first, in this ranking or in the potential's alone, so its values could have come first"], "bonding": "shortest distance across 2.57 Å (Cu–Sb, the film's atom first); contacts within 1.17 times their covalent radii and 0.7 Å of both atoms' shortest: Cu–Sb 1.9 per nm² at 2.57–2.62 Å, Ge–Ti 1.0 per nm² at 2.62 Å, Ge–Sb 1.9 per nm² at 2.77–2.89 Å, Te–Ti 3.8 per nm² at 2.80–3.02 Å, Te–Sb 2.9 per nm² at 2.85–3.03 Å, Cu–Ti 1.0 per nm² at 2.95 Å", "structure": {"cell_A": [[0.0, 9.443, 0.0], [-11.074, 0.0, 0.0], [0.0, 0.0, 38.4]], "symbols": "Ti Sb Sb Sb Ti Ti Sb Sb Sb Sb Ti Ti Sb Sb Sb Sb Ti Ti Sb Sb Sb Sb Ti Ti Sb Sb Sb Sb Ti Sb Ti Sb Sb Sb Ti Ti Sb Sb Sb Sb Ti Ti Sb Sb Sb Sb Ti Ti Sb Sb Sb Sb Ti Ti Sb Sb Sb Sb Ti Sb Cu Te Cu Te Ge Te Cu Te Cu Te Ge Te Cu Te Cu Te Ge Te Cu Te Cu Te Ge Te Cu Te Cu Te Ge Te Cu Te Cu Te Ge Te Cu Te Cu Te Ge Te Cu Te Cu Te Ge Te", "substrate_atoms": 60, "positions_from_the_learned_potential_A": [[-1.04, 4.64, 7.29], [-3.85, 4.62, 6.92], [-5.49, 2.22, 7.66], [-1.03, 7.08, 8.59], [-5.28, 0.05, 9.47], [-5.27, 4.65, 9.57], [-2.54, 0.85, 9.43], [-2.49, 3.73, 9.56], [-3.7, 7.09, 10.02], [-5.28, 2.34, 11.24], [-3.77, 4.75, 11.94], [-3.79, 9.41, 11.95], [-1.0, 5.65, 11.97], [-1.04, 8.52, 11.91], [-2.23, 2.36, 12.7], [-3.81, 7.1, 13.66], [-2.25, 0.02, 14.39], [-2.27, 4.72, 14.41], [-5.02, 0.91, 14.48], [-5.06, 3.8, 14.39], [-0.74, 7.1, 15.1], [-2.25, 2.37, 16.22], [-0.76, 4.79, 16.83], [-0.77, 9.43, 16.81], [-3.51, 5.73, 16.84], [-3.52, 8.61, 16.92], [-4.82, 2.42, 17.48], [-0.74, 7.18, 18.55], [-4.81, 4.79, 19.31], [-2.03, 3.89, 19.33], [-6.58, 4.64, 7.29], [-9.39, 4.62, 6.92], [-11.03, 2.22, 7.66], [-6.57, 7.08, 8.59], [-10.81, 0.05, 9.47], [-10.8, 4.65, 9.57], [-8.08, 0.85, 9.43], [-8.02, 3.73, 9.56], [-9.23, 7.09, 10.02], [-10.82, 2.34, 11.24], [-9.3, 4.75, 11.94], [-9.33, 9.41, 11.95], [-6.54, 5.65, 11.97], [-6.57, 8.52, 11.91], [-7.77, 2.36, 12.7], [-9.33, 7.1, 13.65], [-7.77, 0.01, 14.41], [-7.82, 4.73, 14.44], [-10.54, 0.92, 14.41], [-10.57, 3.81, 14.41], [-6.27, 7.12, 15.19], [-7.92, 2.4, 16.22], [-6.26, 4.77, 16.81], [-6.3, 9.44, 17.08], [-9.03, 5.72, 16.94], [-9.06, 8.61, 16.88], [-10.5, 2.32, 17.74], [-6.31, 7.04, 18.63], [-10.44, 4.66, 19.22], [-7.71, 3.8, 19.04], [-6.45, 1.73, 30.59], [-2.89, 5.38, 31.48], [-4.28, 6.88, 29.96], [-6.69, 6.41, 30.45], [-8.16, 8.34, 29.59], [-5.03, 2.8, 28.96], [-6.53, 4.83, 28.48], [-3.37, 8.5, 28.26], [-4.98, 0.8, 27.37], [-7.33, 9.31, 27.17], [-3.47, 6.6, 26.48], [-5.84, 5.58, 26.15], [-7.31, 7.49, 25.33], [-4.24, 1.84, 25.17], [-5.82, 3.69, 24.46], [-2.47, 7.57, 24.19], [-4.23, 9.4, 23.37], [-6.58, 8.3, 22.99], [-2.73, 5.58, 22.71], [-5.04, 4.57, 22.18], [-6.42, 6.45, 21.13], [-3.2, 0.66, 21.01], [-9.73, 8.2, 20.0], [-2.85, 6.61, 20.37], [-0.92, 6.46, 30.59], [-8.43, 0.66, 31.48], [-9.82, 2.16, 29.96], [-1.15, 1.69, 30.45], [-2.62, 3.62, 29.59], [-10.57, 7.52, 28.96], [-0.99, 0.11, 28.48], [-8.9, 3.77, 28.26], [-10.51, 5.53, 27.37], [-1.79, 4.59, 27.17], [-9.0, 1.88, 26.48], [-0.31, 0.85, 26.15], [-1.86, 2.72, 25.45], [-9.74, 6.67, 25.22], [-0.09, 8.58, 24.26], [-8.12, 2.72, 24.04], [-9.86, 4.72, 23.53], [-1.15, 3.7, 23.2], [-8.2, 0.73, 22.36], [-10.68, 0.25, 21.98], [-1.12, 2.22, 21.11], [-9.01, 5.87, 21.29], [-5.07, 2.36, 20.34], [-7.26, 0.96, 19.74]], "relaxed_positions_A": [[-1.04, 4.64, 7.29], [-3.85, 4.62, 6.92], [-5.49, 2.22, 7.66], [-1.03, 7.08, 8.59], [-5.28, 0.05, 9.47], [-5.27, 4.65, 9.57], [-2.54, 0.85, 9.43], [-2.49, 3.73, 9.56], [-3.7, 7.09, 10.02], [-5.28, 2.34, 11.24], [-3.77, 4.75, 11.94], [-3.79, 9.41, 11.95], [-1.0, 5.65, 11.97], [-1.04, 8.52, 11.91], [-2.23, 2.36, 12.7], [-3.81, 7.11, 13.68], [-2.27, 0.04, 14.38], [-2.28, 4.72, 14.42], [-5.05, 0.91, 14.45], [-5.07, 3.82, 14.38], [-0.77, 7.12, 15.09], [-2.26, 2.37, 16.28], [-0.78, 4.81, 16.82], [-0.82, 9.43, 16.85], [-3.51, 5.73, 16.86], [-3.56, 8.62, 16.91], [-4.91, 2.43, 17.43], [-0.78, 7.17, 18.56], [-4.86, 4.78, 19.31], [-2.03, 3.83, 19.33], [-6.58, 4.64, 7.29], [-9.39, 4.62, 6.92], [-11.03, 2.22, 7.66], [-6.57, 7.08, 8.59], [-10.81, 0.05, 9.47], [-10.8, 4.65, 9.57], [-8.08, 0.85, 9.43], [-8.02, 3.73, 9.56], [-9.23, 7.09, 10.02], [-10.82, 2.34, 11.24], [-9.3, 4.75, 11.94], [-9.33, 9.41, 11.95], [-6.54, 5.65, 11.97], [-6.57, 8.52, 11.91], [-7.77, 2.36, 12.7], [-9.34, 7.12, 13.66], [-7.79, 0.03, 14.41], [-7.84, 4.74, 14.42], [-10.55, 0.93, 14.41], [-10.58, 3.82, 14.4], [-6.29, 7.15, 15.16], [-7.93, 2.43, 16.2], [-6.29, 4.79, 16.78], [-6.34, 9.42, 17.07], [-9.05, 5.74, 16.92], [-9.09, 8.62, 16.87], [-10.48, 2.36, 17.7], [-6.3, 7.08, 18.69], [-10.5, 4.73, 19.22], [-7.67, 3.9, 19.08], [-6.53, 1.72, 30.63], [-2.97, 5.37, 31.52], [-4.36, 6.87, 30.0], [-6.77, 6.4, 30.49], [-8.24, 8.33, 29.63], [-5.11, 2.79, 29.0], [-6.61, 4.82, 28.52], [-3.44, 8.49, 28.3], [-5.05, 0.79, 27.41], [-7.4, 9.3, 27.21], [-3.54, 6.59, 26.52], [-5.92, 5.57, 26.18], [-7.39, 7.48, 25.37], [-4.31, 1.81, 25.2], [-5.86, 3.68, 24.5], [-2.53, 7.59, 24.26], [-4.32, 9.39, 23.39], [-6.68, 8.28, 23.02], [-2.79, 5.58, 22.83], [-5.06, 4.58, 22.22], [-6.51, 6.39, 21.16], [-3.3, 0.63, 20.99], [-9.72, 8.13, 20.03], [-2.82, 6.49, 20.43], [-0.99, 6.45, 30.63], [-8.5, 0.64, 31.52], [-9.9, 2.15, 30.0], [-1.23, 1.68, 30.49], [-2.7, 3.61, 29.63], [-10.64, 7.51, 29.0], [-1.07, 0.1, 28.52], [-8.98, 3.76, 28.3], [-10.59, 5.52, 27.41], [-1.87, 4.58, 27.21], [-9.08, 1.87, 26.52], [-0.38, 0.84, 26.18], [-1.94, 2.7, 25.49], [-9.81, 6.64, 25.26], [-0.13, 8.58, 24.29], [-8.15, 2.69, 24.07], [-9.96, 4.65, 23.62], [-1.26, 3.66, 23.25], [-8.26, 0.74, 22.37], [-10.73, 0.21, 22.0], [-1.2, 2.16, 21.17], [-9.12, 5.84, 21.39], [-5.16, 2.37, 20.31], [-7.34, 0.97, 19.75]], "largest_force_eV_per_A": 0.031}, "notes_on_the_results": {"warnings": ["The crystals have begun to react or mix, and the values include that. These atoms have lost at least half of their shortest bonds to their own crystal, and are bonded to the other: 1 Te of Cu₂GeTe₃ (from Ge to Sb).", "Alone, the slab of Cu₂GeTe₃ has rearranged, moving an atom of Ge by 1.2 Å. Its bare levels are that slab's, and the work is measured against it."]}, "run_times": ["structure search with the learned potential PET-MAD and D3 (108 atoms): 337 s on 16 vCPUs (AMD EPYC).", "r²SCAN+rVV10 relaxation of a slab in our DFT code, 7 runs (48 to 108 atoms): 48 to 339 s each on 16 vCPUs (AMD EPYC, Intel Xeon).", "r²SCAN+rVV10 single point of a slab in our DFT code, 7 runs (48 to 108 atoms): 62 to 331 s each on 16 vCPUs (AMD EPYC)."]}